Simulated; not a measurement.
{"formula": "Cs3Ag2UBr9", "space_group": "P-3m1", "property": "magnetic ground state among collinear orders", "method": {"name": "r²SCAN+U (U = 1 eV on uranium)", "program": "dft", "known_error": "On oxides and halides of Ce and uranium we have tested it on only two measured magnets, which are too few to give its error."}, "notes": ["The moments are spins alone, and a site's is that within a sphere whose radius is about 0.4 of its atom's shortest bond.", "The values with spin–orbit coupling rest on a further run, with no atom moved and the spins started along c. All the others leave it out. A small change in an actinide's spin doesn't show that the coupling matters little.", "The moments on uranium are the spins alone, without the orbital moment, which opposes the spin and is usually as large or larger. The real moments on uranium, and their order, may be quite different, or they may vanish.", "In our tests on UO₂, CeO₂ and CeF₃, the gap in r²SCAN+U was about 1 to 3 eV too narrow (against the measured gaps in Chen and Kaltsoyannis, J. Phys. Chem. C 126, 11426, 2022; Lukens et al., Chemical Science, 2023; and Itoh et al., Journal of Luminescence, 2009).", "With spin–orbit coupling a gap in r²SCAN+U is usually too narrow, so it needn't be nearer the real one than the gap without.", "The nearest spins form triangles, whose three spins can't all be opposed. So a non-collinear order, which this search leaves out, may be lower."], "caution": "Some of these results are doubtful; see the notes after them.", "values": {"magnetic_order": "antiferromagnetic", "kind_of_order_is_decided_in_this_method": true, "net_moment_μB_per_formula_unit": 0.0, "site_moments_μB": {"U": [2.0, -2.0]}, "with_spin_orbit": {"sizes_of_spin_moments_μB": {"U": 1.88}}, "without_it_on_the_same_k_points": {"sizes_of_spin_moments_μB": {"U": 2.0}}, "list_of_orders": [{"order": "the ground state's order (spins opposed in 2/3 of the U–U pairs at 7.99 Å and all at 9.92 Å)", "energy_meV_per_magnetic_atom": -1.4}, {"order": "spins opposed in 2/3 of the U–U pairs at 7.99 Å and none at 9.92 Å", "energy_meV_per_magnetic_atom": -1.4}, {"order": "spins opposed in none of the U–U pairs at 7.99 Å and all at 9.92 Å", "energy_meV_per_magnetic_atom": -0.4}, {"order": "parallel spins", "energy_meV_per_magnetic_atom": 0}]}, "structure": {"cell": {"a": 7.993, "c": 9.919}, "sites": [["Cs", "1a", 0, 0, 0], ["Cs", "2d", "1/3", "2/3", 0.2886], ["Ag", "2d", "1/3", "2/3", 0.8556], ["U", "1b", 0, 0, 0.5], ["Br", "3e", 0.5, 0, 0], ["Br", "6i", 0.1648, 0.8352, 0.6625]], "relaxed_in": "r²SCAN+U (U = 1 eV on uranium)", "starting_structure": "a calculated one from the Alexandria database"}, "ground_state": {"method": "r²SCAN+U", "program": "dft", "energy_above_hull_meV_per_atom": 27}, "notes_on_the_results": {"notes": ["By their coarse meshes of k-points, the list's energies can be several meV off.", "Spins are opposed in 2/3 of the U–U pairs at 7.99 Å and in all at 9.92 Å. The spins form alternating (011) layers, 5.7 Å apart. With its spins parallel, the net moment is 2.00 μB per formula unit, which counts the spin outside the spheres too. The spins lie 8.0 Å or more apart and hardly couple, so they would be paramagnetic at all but the lowest temperatures.", "This is the lowest state found from five collinear starts. The list's distances and energies, per U, are from rougher runs with fewer k-points, on the structure relaxed from parallel spins. With the full k-points, and relaxed only where that promised a gain, this state lies 1.4 meV per U below parallel spins. Relaxing this order promised next to no gain, so its structure is the one to which the parallel start relaxed. The list leaves out the state without moments, which lies at +1207.", "The electrons with a U may settle in several states, and this is the lowest that a search found in this cell. A run that starts from free atoms' orbitals, with high parallel spins, ends instead in a metal. That lies 23 meV per atom above the lowest state that a search of the orbitals finds, with both on a starting guess that a learned potential had relaxed and DFT hadn't.", "The ground state's band edges weren't searched for again with spin–orbit coupling, so its gap with that may be too wide."]}}